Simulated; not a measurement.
{"formula": "Ag2BeSnS4", "space_group": "I-4", "property": "point defect", "of": {"defect": "Be on Sn's site"}, "method": {"name": "HSE06 supercell at one k-point, with the atoms held where r²SCAN left them after a search in PBEsol, and corrected for its size", "program": "VASP 6.6.1, with our DFT code for the band gap and the permittivities, and pydefect 0.10.1 for the correction"}, "notes": ["Charges from 0 to −2 were calculated, in a supercell of 48 atoms whose images lie 10.4 Å apart. There, at one mean-value k-point, away from Γ, VASP relaxed eight defect structures with PBEsol, and then, with r²SCAN, the best at each charge that the defect held. A relaxation stops, often at its first step in the second functional, once it is predicted to gain under 4 meV more in the first or 8 meV in the second, and that gain is counted. One that runs out of steps may have up to 50 meV left. The size correction (after Kumagai and Oba) uses a static permittivity of 9.5 to 9.7 by axis.", "VASP then ran HSE06 on three of the defect's structures and on the perfect cell, with the atoms held. Those are the states that were stable in r²SCAN or might become so, and the hybrid hasn't tested any other charge. The valence-band top is the perfect cell's highest level, moved by r²SCAN's step from its k-point to the true top, and the gap of 2.1 eV is HSE06's by our DFT code. These values leave out spin–orbit coupling, which hardly changes the ground state's gap.", "Each charge's spin was chosen at a k-point that splits degenerate levels, and in PBEsol unless another came close there, so a higher one may be the true one. Only the nearest neighbours are listed, so longer bonds may be left out.", "The remaining notes are on the crystal's structure and ground state.", "r²SCAN puts Cu's and Ag's filled d levels too high, so such a compound's gap is typically 0.6 to 1.1 eV too narrow, and can close."], "values": {"host_band_gap_eV": 2.08, "stable_charges": [0, -1, -2], "further_charges_may_be_stable": true, "transition_levels": [{"charges": "0/-1", "above_valence_band_eV": 0.47, "below_conduction_band_eV": 1.61}, {"charges": "-1/-2", "above_valence_band_eV": 0.81, "below_conduction_band_eV": 1.27}]}, "structure": {"cell": {"a": 5.734, "c": 10.32}, "sites": [["Ag", "2a", 0, 0, 0], ["Ag", "2c", 0, 0.5, 0.25], ["Be", "2b", 0, 0, 0.5], ["Sn", "2d", 0, 0.5, 0.75], ["S", "8g", 0.2079, 0.2273, 0.6133]], "relaxed_in": "r²SCAN", "starting_structure": "a calculated one from the Alexandria database"}, "ground_state": {"method": "r²SCAN", "program": "our DFT code", "energy_above_hull_meV_per_atom": 2, "magnetic_order": "none"}, "notes_on_the_results": {"notes": ["As the Fermi level rises through the gap, the defect's charge goes from 0 to −1, then −2. (0/−1) lies 0.47 eV above the valence-band top and 1.61 eV below the conduction-band bottom. (−1/−2) lies 0.81 eV above the valence-band top and 1.27 eV below the conduction-band bottom. No positive state was found to be stable in the gap.", "Counting from the valence-band top, the study from r²SCAN's energies, in the same gap, has (0/−2) at 0.66 eV. Not all of that study's levels are settled.", "At a charge of −2, it has 4 S at 2.15 Å, where Sn had 4 S at 2.42 Å. At a charge of −1, with one unpaired electron and 51% of the atoms' spin on three S and three Ag, it has 4 S at 2.15 Å, where Sn had 4 S at 2.42 Å. At a charge of 0, with two unpaired electrons and 46% of the atoms' spin on four S and two Ag, it has 4 S at 2.15 Å, where Sn had 4 S at 2.42 Å.", "No run was made at a positive charge, since the search stops where PBEsol shows no level of the defect's own for more holes, so such a state isn't ruled out."], "on_the_method": {"known_error": "This sort of defect wasn't checked systematically, but donors' levels deeper than 0.1 eV were 0.3 eV from measured ones on average, and anion vacancies' 0.5 eV."}}, "run_times": {"this_property": ["Our DFT code, r²SCAN single point (8 atoms, 4×4×4 k-mesh): 7 s on 4 vCPUs (AMD EPYC).", "Our DFT code, HSE06 single point with band energies (8 atoms, 5×5×5 k-mesh, bands at 3 k-points): 65 s on 16 vCPUs (AMD EPYC).", "Our DFT code, r²SCAN single point with band energies (8 atoms, 5×5×5 k-mesh, bands at 4 k-points): 8 s on 4 vCPUs (AMD EPYC).", "Our DFT code, r²SCAN DFPT Γ-point phonons, permittivity and Born charges with their ground state (8 atoms, 128 k-points, further k-points of its own for the field's response): 47 s on 16 vCPUs (AMD EPYC).", "pydefect, finite-size charge corrections, 14 runs: 2 to 3 s each on 4 vCPUs (AMD EPYC), summing to 32 s.", "Its runs, timed or not, include those on the perfect crystal, and the semilocal search for the defect's structures."]}}